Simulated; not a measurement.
{"series": "Capture at the levels of La_Zr–Sr_Hf in Hf₀.₅Zr₀.₅O₂ in hafnia's polar orthorhombic form, with Hf and Zr in alternate (001) planes", "what_changes": "the charge", "about": "These values are gathered from the members' own records, and the series may have further members that aren't given here. A pair of members is compared in the methods that have both. The methods disagree on it if two put it in opposite orders, each by more than any stated margin, and it's otherwise too close to tell if one is within that margin. Signs are counted likewise. A percentage is null where the mean size is within the margin. Agreement between methods doesn't show that they're right.", "quantities": [{"quantity": "the level above the valence band, in eV", "methods_and_checks": ["DFT, in supercells of 120 to 224 sites, with the screened hybrid HSE06, r²SCAN with 1/ε∞ of exact exchange (DD-r²SCAN), the middle-range hybrid HISS and plain r²SCAN. Each has its own band edges and its own curves, along the line between the two charges' minima. A small v is a vacancy. HSE06's levels passed their lab check, missing 55 measured ones, mostly in Si, Ge and GaN, by 0.13 eV on average (10% of the gap), while HISS's and r²SCAN's failed it. HSE06's differences within a host missed by 0.14 eV, nearly their own mean size, its only three in oxides were about 0.4 eV too shallow, and no gate oxide or silicon nitride was checked."], "members": [{"member": "(+2/+1)", "note": "Its own record has further notes. It's outside the gap in r²SCAN. The search for starts, in HSE06 or r²SCAN, met a state well under its own lowest La_Zr–Sr_Hf(+2), at this charge or another, in which the host had rearranged further or another defect had formed. That state wasn't taken as a start. The search for starts, in HSE06 or r²SCAN, met a state well under its own lowest La_Zr–Sr_Hf(+1), at this charge or another, in which the host had rearranged further or another defect had formed. That state wasn't taken as a start.", "HSE06": 0.48, "DD-r²SCAN": 0.85, "HISS": 0.94, "r²SCAN": -0.12}, {"member": "(+1/0)", "note": "Its own record has further notes. The search for starts, in HSE06 or r²SCAN, met a state well under its own lowest La_Zr–Sr_Hf(+1), at this charge or another, in which the host had rearranged further or another defect had formed. That state wasn't taken as a start.", "HSE06": 0.63, "HISS": 1.09, "r²SCAN": 0.02}, {"member": "(0/-1)", "HSE06": 0.8, "DD-r²SCAN": 1.14, "HISS": 1.22, "r²SCAN": 0.18}, {"member": "(-2/-3)", "note": "-2 is never the stable charge. Its own record has further notes.", "DD-r²SCAN": 1.46, "HISS": 1.55, "r²SCAN": 0.44}]}, {"quantity": "the mean of the two charges' relaxation energies, in eV", "methods_and_checks": ["DFT, in supercells of 120 to 224 sites, with the screened hybrid HSE06, r²SCAN with 1/ε∞ of exact exchange (DD-r²SCAN), the middle-range hybrid HISS and plain r²SCAN. Each has its own band edges and its own curves, along the line between the two charges' minima. A small v is a vacancy. These missed their lab check: 20 in HSE06, mostly in GaN, were too large by 0.17 eV on average (53% of their mean), as an offset and not a factor, though changes within a host were good to 28%."], "members": [{"member": "(+2/+1)", "note": "Its own record has further notes. HSE06's, DD-r²SCAN's and r²SCAN's rest on an extended curve.", "HSE06": 1.29, "HISS": 1.39}, {"member": "(+1/0)", "note": "Its own record has further notes. HSE06's, DD-r²SCAN's and r²SCAN's rest on an extended curve.", "DD-r²SCAN": 1.38, "HISS": 1.51, "r²SCAN": 0.85}, {"member": "(0/-1)", "note": "HSE06's, DD-r²SCAN's and r²SCAN's rest on an extended curve.", "HISS": 1.4}, {"member": "(-2/-3)", "note": "-2 is never the stable charge. Its own record has further notes. HSE06's, DD-r²SCAN's and r²SCAN's rest on an extended curve.", "HSE06": 1.44, "DD-r²SCAN": 1.51, "HISS": 1.6}]}, {"quantity": "the classical barrier to capturing an electron, in eV, where the level is in the gap and the curves give one under 2.5", "methods_and_checks": ["DFT, in supercells of 120 to 224 sites, with the screened hybrid HSE06, r²SCAN with 1/ε∞ of exact exchange (DD-r²SCAN), the middle-range hybrid HISS and plain r²SCAN. Each has its own band edges and its own curves, along the line between the two charges' minima. A small v is a vacancy. These missed their lab check: half of 16 in HSE06 were 0.12 to 2.3 eV where the measured activation energy is under 0.09, so a high one doesn't show that the real capture is slow."], "members": [{"member": "(+2/+1)", "note": "Its own record has further notes. HSE06's rests on an extended curve."}, {"member": "(+1/0)", "note": "Its own record has further notes. HSE06's, DD-r²SCAN's and HISS's rest on an extended curve."}, {"member": "(0/-1)"}, {"member": "(-2/-3)", "note": "-2 is never the stable charge. Its own record has further notes."}]}, {"quantity": "the classical barrier to capturing a hole, in eV, where the level is in the gap and the curves give one under 2.5", "methods_and_checks": ["DFT, in supercells of 120 to 224 sites, with the screened hybrid HSE06, r²SCAN with 1/ε∞ of exact exchange (DD-r²SCAN), the middle-range hybrid HISS and plain r²SCAN. Each has its own band edges and its own curves, along the line between the two charges' minima. A small v is a vacancy. These missed their lab check: half of 16 in HSE06 were 0.12 to 2.3 eV where the measured activation energy is under 0.09, so a high one doesn't show that the real capture is slow."], "members": [{"member": "(+2/+1)", "note": "Its own record has further notes. DD-r²SCAN's rests on an extended curve.", "DD-r²SCAN": 0.03, "HISS": 0.03}, {"member": "(+1/0)", "note": "Its own record has further notes. HSE06's, DD-r²SCAN's and r²SCAN's rest on an extended curve.", "HSE06": 0.06, "DD-r²SCAN": 0.01, "HISS": 0.01}, {"member": "(0/-1)", "note": "HSE06's, DD-r²SCAN's, HISS's and r²SCAN's rest on an extended curve.", "HSE06": 0.03, "DD-r²SCAN": 0.0, "HISS": 0.0}, {"member": "(-2/-3)", "note": "-2 is never the stable charge. Its own record has further notes. HSE06's, DD-r²SCAN's, HISS's and r²SCAN's rest on an extended curve.", "HSE06": 0.01, "DD-r²SCAN": 0.0, "HISS": 0.0, "r²SCAN": 0.06}]}]}